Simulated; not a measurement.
{"material": "amorphous Al₂Zn₂O₅ on GaN", "family": "amorphous insulators on GaN and silicon carbide", "design": {"channel": "GaN", "host": "Zn", "guest": "Al", "share": 0.5, "nitrogen": 0}, "what": "one periodic stack of amorphous Al₂Zn₂O₅ and GaN(0001), with two interfaces", "formula": "Al30Ga120Zn30H18N120O84", "method": "Quenched from the melt with the learned potential PET-MAD, and partly relaxed in r²SCAN with the channel's inner planes held. The barriers use this stack's line-up, HSE06 edges for the channel, and dielectric-dependent PBE0 edges for the vibrating glass. The channel is two mirrored halves, whose backs are capped with hydrogen and face each other across a gap.", "check_against_measurements": {"summary": "Barriers for holes were compared with 18 photoemission values from three groups, mostly of simple oxides on GaN. A change of insulator within one group's values was 0.63 eV off, against 1.03 eV for predicting no change, but among the metal oxides alone it was hardly better than predicting no change. Barriers for electrons failed the same check (1.6 eV off, no better than no change), and oxynitrides, the interface's own dipole and the other properties are unchecked.", "properties": {"barrier for holes": {"bar": "missed, with an error in a change of 0.63 eV, where 0.5 was allowed and predicting no change gives 1.03", "least_change_taken_as_resolved": "0.65 eV"}}, "failed": {"barrier for electrons": "an error in a change of 1.63 eV, against a bar of 0.50 and 1.60 for predicting no change"}}, "known_limit": "Against 12 measured cases on GaN and SiC, ten of this method's conduction edges were within about 0.8 eV, as often high as low. MgO's was about 3 eV too low, and that of an oxide of Al and Ti 1.5 eV too high. So a change in the barrier for electrons between insulators was no better than predicting none.", "caveats": ["By our own rule, a cell is partly crystallised if its cations' strongest Bragg peak is over half a perfect crystal's. Glassy ones have 0.15 to 0.4 of it, and some lie between.", "The hybrid's gaps of these glasses can miss those of real films by about 2 eV either way. Silica's is 9.9 eV against a measured 8.9 (Afanas'ev and Stesmans, 2000), and MgO's barriers on GaN are 2.3 eV for holes and 0.1 for electrons, against a measured 1.2 and 2.8 (Supardan and colleagues, 2019)."], "against_photoemission": "This very pair wasn't compared. In the check's Al₂O₃ on GaN, the insulator's conduction edge over the channel's valence edge is 0.13 eV above the median of 3 series of measurements (whose values span 0.8 eV), and the barrier for holes is within 0.1 eV of the median of 2 series of measurements (whose values span 0.8 eV). In the check's Al₀.₆₄Ti₀.₃₆O₁.₆₈ on GaN, the insulator's conduction edge over the channel's valence edge is 1.55 eV above one group's measured value, and the barrier for holes is 0.66 eV above one group's measured value. In the check's ZnO on GaN, the barrier for holes is 0.71 eV below one group's measured value. This design may miss by another amount.", "quench_ps": 13.8, "partly_crystallised": false, "strongest_bragg_peak_of_the_cations": 0.184, "barriers_ev": {"electrons": 1.341, "holes": 0.803}, "r2scan_gap_at_one_k_point_ev": 1.008, "largest_force_left_ev_angstrom": 0.037, "structure_from_learned_potential": {"lattice_angstrom": [[9.567, 5.524, 0.0], [-9.567, 5.524, 0.0], [0.0, 0.0, 48.446]], "sites_fractional": [["Ga", 0.0024, 0.5024, 0.5804], ["Ga", 0.1652, 0.841, 0.5778], ["Ga", 0.9952, 0.9981, 0.5774], ["Ga", 0.1621, 0.332, 0.5798], ["Ga", 0.3338, 0.671, 0.5798], ["Ga", 0.3351, 0.1722, 0.5792], ["Ga", 0.5016, 0.5058, 0.5786], ["Ga", 0.6602, 0.8306, 0.5789], ["Ga", 0.4957, 0.0016, 0.5809], ["Ga", 0.6706, 0.3376, 0.5817], ["Ga", 0.829, 0.6645, 0.5773], ["Ga", 0.8307, 0.1695, 0.5778], ["N", 0.1667, 0.671, 0.5671], ["N", 0.3339, 0.0056, 0.5655], ["N", 0.1635, 0.1659, 0.5662], ["N", 0.3301, 0.5011, 0.5668], ["N", 0.4975, 0.8361, 0.566], ["N", 0.5047, 0.3389, 0.5668], ["N", 0.6656, 0.6699, 0.5647], ["N", 0.8286, 0.0004, 0.5662], ["N", 0.6623, 0.1678, 0.5668], ["N", 0.8357, 0.5006, 0.5659], ["N", 0.9944, 0.8332, 0.5645], ["N", 0.9985, 0.3344, 0.5655], ["Ga", 0.1665, 0.6668, 0.5261], ["Ga", 0.3341, 0.0011, 0.5256], ["Ga", 0.1667, 0.1668, 0.5257], ["Ga", 0.3328, 0.5002, 0.526], ["Ga", 0.4995, 0.834, 0.5258], ["Ga", 0.5015, 0.3342, 0.5262], ["Ga", 0.6666, 0.6672, 0.525], ["Ga", 0.8324, 0.9998, 0.5255], ["Ga", 0.6652, 0.1668, 0.5262], ["Ga", 0.8336, 0.4992, 0.5258], ["Ga", 0.9993, 0.8331, 0.5248], ["Ga", 0.0001, 0.3337, 0.5255], ["N", 0.0, 0.5, 0.5123], ["N", 0.1667, 0.8333, 0.5123], ["N", 0.0, 0.0, 0.5123], ["N", 0.1667, 0.3333, 0.5123], ["N", 0.3333, 0.6667, 0.5123], ["N", 0.3333, 0.1667, 0.5123], ["N", 0.5, 0.5, 0.5123], ["N", 0.6667, 0.8333, 0.5123], ["N", 0.5, 0.0, 0.5123], ["N", 0.6667, 0.3333, 0.5123], ["N", 0.8333, 0.6667, 0.5123], ["N", 0.8333, 0.1667, 0.5123], ["Ga", 0.0, 0.5, 0.4719], ["Ga", 0.1667, 0.8333, 0.4719], ["Ga", 0.0, 0.0, 0.4719], ["Ga", 0.1667, 0.3333, 0.4719], ["Ga", 0.3333, 0.6667, 0.4719], ["Ga", 0.3333, 0.1667, 0.4719], ["Ga", 0.5, 0.5, 0.4719], ["Ga", 0.6667, 0.8333, 0.4719], ["Ga", 0.5, 0.0, 0.4719], ["Ga", 0.6667, 0.3333, 0.4719], ["Ga", 0.8333, 0.6667, 0.4719], ["Ga", 0.8333, 0.1667, 0.4719], ["N", 0.1667, 0.6667, 0.4587], ["N", 0.3333, 1.0, 0.4587], ["N", 0.1667, 0.1667, 0.4587], ["N", 0.3333, 0.5, 0.4587], ["N", 0.5, 0.8333, 0.4587], ["N", 0.5, 0.3333, 0.4587], ["N", 0.6667, 0.6667, 0.4587], ["N", 0.8333, 1.0, 0.4587], ["N", 0.6667, 0.1667, 0.4587], ["N", 0.8333, 0.5, 0.4587], ["N", 0.0, 0.8333, 0.4587], ["N", 1.0, 0.3333, 0.4587], ["Ga", 0.1667, 0.6667, 0.4183], ["Ga", 0.3333, 1.0, 0.4183], ["Ga", 0.1667, 0.1667, 0.4183], ["Ga", 0.3333, 0.5, 0.4183], ["Ga", 0.5, 0.8333, 0.4183], ["Ga", 0.5, 0.3333, 0.4183], ["Ga", 0.6667, 0.6667, 0.4183], ["Ga", 0.8333, 1.0, 0.4183], ["Ga", 0.6667, 0.1667, 0.4183], ["Ga", 0.8333, 0.5, 0.4183], ["Ga", 0.0, 0.8333, 0.4183], ["Ga", 1.0, 0.3333, 0.4183], ["N", 0.0, 0.5, 0.4051], ["N", 0.1667, 0.8333, 0.4051], ["N", 0.0, 0.0, 0.4051], ["N", 0.1667, 0.3333, 0.4051], ["N", 0.3333, 0.6667, 0.4051], ["N", 0.3333, 0.1667, 0.4051], ["N", 0.5, 0.5, 0.4051], ["N", 0.6667, 0.8333, 0.4051], ["N", 0.5, 0.0, 0.4051], ["N", 0.6667, 0.3333, 0.4051], ["N", 0.8333, 0.6667, 0.4051], ["N", 0.8333, 0.1667, 0.4051], ["Ga", 0.0, 0.5, 0.3647], ["Ga", 0.1667, 0.8333, 0.3647], ["Ga", 0.0, 0.0, 0.3647], ["Ga", 0.1667, 0.3333, 0.3647], ["Ga", 0.3333, 0.6667, 0.3647], ["Ga", 0.3333, 0.1667, 0.3647], ["Ga", 0.5, 0.5, 0.3647], ["Ga", 0.6667, 0.8333, 0.3647], ["Ga", 0.5, 0.0, 0.3647], ["Ga", 0.6667, 0.3333, 0.3647], ["Ga", 0.8333, 0.6667, 0.3647], ["Ga", 0.8333, 0.1667, 0.3647], ["N", 0.1667, 0.6667, 0.3515], ["N", 0.3333, 1.0, 0.3515], ["N", 0.1667, 0.1667, 0.3515], ["N", 0.3333, 0.5, 0.3515], ["N", 0.5, 0.8333, 0.3515], ["N", 0.5, 0.3333, 0.3515], ["N", 0.6667, 0.6667, 0.3515], ["N", 0.8333, 1.0, 0.3515], ["N", 0.6667, 0.1667, 0.3515], ["N", 0.8333, 0.5, 0.3515], ["N", 0.0, 0.8333, 0.3515], ["N", 1.0, 0.3333, 0.3515], ["H", 0.3333, 1.0, 0.3304], ["H", 0.1667, 0.1667, 0.3304], ["H", 0.3333, 0.5, 0.3304], ["H", 0.5, 0.8333, 0.3304], ["H", 0.6667, 0.6667, 0.3304], ["H", 0.6667, 0.1667, 0.3304], ["H", 0.8333, 0.5, 0.3304], ["H", 0.0, 0.8333, 0.3304], ["H", 1.0, 0.3333, 0.3304], ["Ga", 0.9963, 0.4944, 0.9978], ["Ga", 0.1677, 0.8343, 0.0032], ["Ga", 0.0085, 0.0057, 0.001], ["Ga", 0.1704, 0.3333, 0.0009], ["Ga", 0.3318, 0.6653, 0.0028], ["Ga", 0.3431, 0.1717, 0.0005], ["Ga", 0.5031, 0.5051, 0.9995], ["Ga", 0.6701, 0.8332, 0.0065], ["Ga", 0.4945, 0.9971, 0.9976], ["Ga", 0.6706, 0.3477, 0.9994], ["Ga", 0.8367, 0.6739, 0.0003], ["Ga", 0.828, 0.1651, 0.9987], ["N", 0.1624, 0.6616, 0.0136], ["N", 0.3375, 0.0023, 0.0138], ["N", 0.1747, 0.1698, 0.0138], ["N", 0.3352, 0.5014, 0.0142], ["N", 0.5024, 0.8362, 0.013], ["N", 0.5038, 0.341, 0.0138], ["N", 0.6675, 0.6666, 0.0147], ["N", 0.8371, 0.0024, 0.0131], ["N", 0.6622, 0.1699, 0.0106], ["N", 0.8388, 0.5074, 0.0131], ["N", 0.0033, 0.8386, 0.0144], ["N", 0.9982, 0.3275, 0.0123], ["Ga", 0.1647, 0.6647, 0.0538], ["Ga", 0.3345, 0.0011, 0.0539], ["Ga", 0.1684, 0.1675, 0.0539], ["Ga", 0.3339, 0.4995, 0.0541], ["Ga", 0.4992, 0.8343, 0.0543], ["Ga", 0.5007, 0.3345, 0.0537], ["Ga", 0.6666, 0.6647, 0.0547], ["Ga", 0.8357, 0.0022, 0.0542], ["Ga", 0.6657, 0.1673, 0.0525], ["Ga", 0.8346, 0.501, 0.0533], ["Ga", 1.0, 0.8338, 0.0542], ["Ga", 1.0, 0.333, 0.053], ["N", 0.0, 0.5, 0.0668], ["N", 0.1667, 0.8333, 0.0668], ["N", 0.0, 0.0, 0.0668], ["N", 0.1667, 0.3333, 0.0668], ["N", 0.3333, 0.6667, 0.0668], ["N", 0.3333, 0.1667, 0.0668], ["N", 0.5, 0.5, 0.0668], ["N", 0.6667, 0.8333, 0.0668], ["N", 0.5, 0.0, 0.0668], ["N", 0.6667, 0.3333, 0.0668], ["N", 0.8333, 0.6667, 0.0668], ["N", 0.8333, 0.1667, 0.0668], ["Ga", 0.0, 0.5, 0.1072], ["Ga", 0.1667, 0.8333, 0.1072], ["Ga", 0.0, 0.0, 0.1072], ["Ga", 0.1667, 0.3333, 0.1072], ["Ga", 0.3333, 0.6667, 0.1072], ["Ga", 0.3333, 0.1667, 0.1072], ["Ga", 0.5, 0.5, 0.1072], ["Ga", 0.6667, 0.8333, 0.1072], ["Ga", 0.5, 0.0, 0.1072], ["Ga", 0.6667, 0.3333, 0.1072], ["Ga", 0.8333, 0.6667, 0.1072], ["Ga", 0.8333, 0.1667, 0.1072], ["N", 0.1667, 0.6667, 0.1204], ["N", 0.3333, 1.0, 0.1204], ["N", 0.1667, 0.1667, 0.1204], ["N", 0.3333, 0.5, 0.1204], ["N", 0.5, 0.8333, 0.1204], ["N", 0.5, 0.3333, 0.1204], ["N", 0.6667, 0.6667, 0.1204], ["N", 0.8333, 1.0, 0.1204], ["N", 0.6667, 0.1667, 0.1204], ["N", 0.8333, 0.5, 0.1204], ["N", 0.0, 0.8333, 0.1204], ["N", 1.0, 0.3333, 0.1204], ["Ga", 0.1667, 0.6667, 0.1608], ["Ga", 0.3333, 1.0, 0.1608], ["Ga", 0.1667, 0.1667, 0.1608], ["Ga", 0.3333, 0.5, 0.1608], ["Ga", 0.5, 0.8333, 0.1608], ["Ga", 0.5, 0.3333, 0.1608], ["Ga", 0.6667, 0.6667, 0.1608], ["Ga", 0.8333, 1.0, 0.1608], ["Ga", 0.6667, 0.1667, 0.1608], ["Ga", 0.8333, 0.5, 0.1608], ["Ga", 0.0, 0.8333, 0.1608], ["Ga", 1.0, 0.3333, 0.1608], ["N", 0.0, 0.5, 0.174], ["N", 0.1667, 0.8333, 0.174], ["N", 0.0, 0.0, 0.174], ["N", 0.1667, 0.3333, 0.174], ["N", 0.3333, 0.6667, 0.174], ["N", 0.3333, 0.1667, 0.174], ["N", 0.5, 0.5, 0.174], ["N", 0.6667, 0.8333, 0.174], ["N", 0.5, 0.0, 0.174], ["N", 0.6667, 0.3333, 0.174], ["N", 0.8333, 0.6667, 0.174], ["N", 0.8333, 0.1667, 0.174], ["Ga", 0.0, 0.5, 0.2144], ["Ga", 0.1667, 0.8333, 0.2144], ["Ga", 0.0, 0.0, 0.2144], ["Ga", 0.1667, 0.3333, 0.2144], ["Ga", 0.3333, 0.6667, 0.2144], ["Ga", 0.3333, 0.1667, 0.2144], ["Ga", 0.5, 0.5, 0.2144], ["Ga", 0.6667, 0.8333, 0.2144], ["Ga", 0.5, 0.0, 0.2144], ["Ga", 0.6667, 0.3333, 0.2144], ["Ga", 0.8333, 0.6667, 0.2144], ["Ga", 0.8333, 0.1667, 0.2144], ["N", 0.1667, 0.6667, 0.2277], ["N", 0.3333, 1.0, 0.2277], ["N", 0.1667, 0.1667, 0.2277], ["N", 0.3333, 0.5, 0.2277], ["N", 0.5, 0.8333, 0.2277], ["N", 0.5, 0.3333, 0.2277], ["N", 0.6667, 0.6667, 0.2277], ["N", 0.8333, 1.0, 0.2277], ["N", 0.6667, 0.1667, 0.2277], ["N", 0.8333, 0.5, 0.2277], ["N", 0.0, 0.8333, 0.2277], ["N", 1.0, 0.3333, 0.2277], ["H", 0.3333, 1.0, 0.2487], ["H", 0.1667, 0.1667, 0.2487], ["H", 0.3333, 0.5, 0.2487], ["H", 0.5, 0.8333, 0.2487], ["H", 0.6667, 0.6667, 0.2487], ["H", 0.6667, 0.1667, 0.2487], ["H", 0.8333, 0.5, 0.2487], ["H", 0.0, 0.8333, 0.2487], ["H", 1.0, 0.3333, 0.2487], ["O", 0.3869, 0.5998, 0.7079], ["O", 0.9905, 0.7874, 0.6622], ["O", 0.6107, 0.3984, 0.7252], ["O", 0.4638, 0.9475, 0.9585], ["O", 0.6318, 0.9769, 0.827], ["Zn", 0.0193, 0.8514, 0.9497], ["Zn", 0.1887, 0.4993, 0.6378], ["O", 0.2799, 0.4992, 0.9179], ["O", 0.6424, 0.9511, 0.9147], ["O", 0.6443, 0.1562, 0.6996], ["O", 0.5499, 0.3919, 0.666], ["Zn", 0.2204, 0.1926, 0.9445], ["Zn", 0.2133, 0.4023, 0.7844], ["O", 0.8535, 0.5551, 0.9219], ["O", 0.9053, 0.8961, 0.7089], ["Zn", 0.3042, 0.7118, 0.7569], ["O", 0.1014, 0.5934, 0.6764], ["Al", 0.2169, 0.1246, 0.7753], ["Zn", 0.675, 0.1531, 0.8332], ["Zn", 0.063, 0.9669, 0.6866], ["O", 0.2118, 0.349, 0.9635], ["O", 0.999, 0.5777, 0.8098], ["O", 0.1433, 0.8767, 0.6136], ["O", 0.8646, 0.3294, 0.6673], ["O", 0.0699, 0.3666, 0.7099], ["Al", 0.8203, 0.3929, 0.9367], ["Zn", 0.7169, 0.612, 0.9362], ["Al", 0.0367, 0.9679, 0.8251], ["Zn", 0.6325, 0.3748, 0.8538], ["Zn", 0.9073, 0.0717, 0.9425], ["O", 0.2074, 0.0623, 0.8097], ["O", 0.1526, 0.3209, 0.6178], ["Al", 0.9551, 0.8669, 0.7404], ["Al", 0.6755, 0.6694, 0.8696], ["O", 0.6799, 0.7052, 0.9063], ["O", 0.1692, 0.6877, 0.922], ["Zn", 0.9335, 0.6487, 0.8392], ["O", 0.4633, 0.1897, 0.8658], ["O", 0.4099, 0.7647, 0.7913], ["Zn", 0.4777, 0.5048, 0.6876], ["Zn", 0.6157, 0.2987, 0.6877], ["Al", 0.2484, 0.4452, 0.7208], ["O", 0.6553, 0.8394, 0.6177], ["O", 0.3949, 0.0994, 0.729], ["O", 0.5225, 0.1388, 0.8057], ["O", 0.1232, 0.8394, 0.7087], ["O", 0.212, 0.5068, 0.7533], ["O", 0.8366, 0.736, 0.9655], ["Zn", 0.9224, 0.1095, 0.7815], ["O", 0.8233, 0.012, 0.6641], ["Al", 0.7386, 0.9056, 0.8303], ["O", 0.9179, 0.3543, 0.9103], ["Al", 0.4573, 0.7759, 0.6999], ["Al", 0.2516, 0.9221, 0.7336], ["Zn", 0.7688, 0.1267, 0.6802], ["O", 0.1303, 0.9876, 0.7514], ["O", 0.9573, 0.9769, 0.6179], ["Al", 0.0169, 0.6754, 0.9049], ["O", 0.4795, 0.3469, 0.9133], ["O", 0.6382, 0.6656, 0.6642], ["Al", 0.3456, 0.5171, 0.9509], ["O", 0.0748, 0.9698, 0.8594], ["Zn", 0.5447, 0.0422, 0.7298], ["Al", 0.421, 0.4423, 0.8353], ["Zn", 0.7495, 0.8315, 0.6848], ["O", 0.7496, 0.5731, 0.8588], ["O", 0.0403, 0.0367, 0.9629], ["Zn", 0.3679, 0.1196, 0.8317], ["Al", 0.6269, 0.0524, 0.9391], ["Al", 0.8057, 0.9962, 0.6287], ["O", 0.3546, 0.5003, 0.6549], ["Zn", 0.1341, 0.1629, 0.6353], ["O", 0.8498, 0.9247, 0.7611], ["O", 0.8957, 0.4622, 0.7245], ["O", 0.776, 0.0986, 0.9624], ["Al", 0.3648, 0.2398, 0.8869], ["Al", 0.1229, 0.7603, 0.6768], ["Zn", 0.0986, 0.4831, 0.9247], ["Al", 0.7383, 0.8867, 0.8997], ["O", 0.6368, 0.0005, 0.7596], ["O", 0.1753, 0.8357, 0.9656], ["Al", 0.0583, 0.9886, 0.8935], ["O", 0.3148, 0.3303, 0.8628], ["O", 0.2158, 0.8197, 0.7642], ["Zn", 0.5211, 0.9625, 0.7922], ["Al", 0.5476, 0.2992, 0.7906], ["Zn", 0.2959, 0.0252, 0.6384], ["Al", 0.9808, 0.4441, 0.6933], ["O", 0.4639, 0.9876, 0.6183], ["O", 0.501, 0.5842, 0.8593], ["O", 0.655, 0.7393, 0.8145], ["O", 0.1257, 0.2133, 0.7771], ["Al", 0.7735, 0.494, 0.7431], ["Zn", 0.7826, 0.742, 0.7851], ["Al", 0.5104, 0.6681, 0.64], ["Zn", 0.9906, 0.3777, 0.7465], ["O", 0.3771, 0.8449, 0.7224], ["Zn", 0.9064, 0.4162, 0.8741], ["O", 0.213, 0.1326, 0.907], ["Zn", 0.3686, 0.4979, 0.887], ["O", 0.3798, 0.1904, 0.9628], ["O", 0.197, 0.0971, 0.6636], ["Al", 0.4316, 0.2763, 0.7327], ["O", 0.826, 0.1623, 0.6173], ["O", 0.5074, 0.545, 0.9624], ["O", 0.0342, 0.8388, 0.911], ["O", 0.528, 0.5392, 0.616], ["O", 0.9096, 0.0193, 0.8185], ["O", 0.8367, 0.6733, 0.6153], ["O", 0.7144, 0.4055, 0.7764], ["O", 0.8673, 0.6823, 0.7533], ["Zn", 0.8666, 0.3993, 0.7993], ["Al", 0.5005, 0.6754, 0.7938], ["Zn", 0.6874, 0.5364, 0.6391], ["O", 0.4845, 0.795, 0.6634], ["O", 0.9534, 0.7966, 0.8108], ["O", 0.9207, 0.2845, 0.7803], ["O", 0.3319, 0.3444, 0.7192], ["O", 0.3716, 0.5064, 0.8073], ["O", 0.3495, 0.6833, 0.6188], ["O", 0.5179, 0.3709, 0.8211], ["Al", 0.8525, 0.3332, 0.6309], ["O", 0.9592, 0.4395, 0.9617], ["Al", 0.5302, 0.2856, 0.9415], ["O", 0.7836, 0.3348, 0.8433], ["Zn", 0.3972, 0.3626, 0.6377], ["O", 0.3994, 0.2566, 0.7697], ["Zn", 0.0563, 0.7296, 0.7854], ["Al", 0.9799, 0.8231, 0.6283], ["O", 0.5921, 0.7014, 0.7628], ["O", 0.3186, 0.6565, 0.9642], ["Al", 0.2856, 0.7871, 0.9486], ["O", 0.9161, 0.0038, 0.9078], ["O", 0.6323, 0.8618, 0.7124], ["O", 0.6767, 0.4059, 0.9627], ["O", 0.7445, 0.8534, 0.8643], ["Al", 0.3949, 0.8403, 0.6392], ["O", 0.7145, 0.3575, 0.6192], ["O", 0.0118, 0.473, 0.6181], ["O", 0.2837, 0.869, 0.6602], ["O", 0.6444, 0.2175, 0.9323], ["O", 0.3366, 0.1928, 0.6169], ["Al", 0.675, 0.8705, 0.7475], ["O", 0.0166, 0.6144, 0.872]]}, "structure_after_r2scan": {"lattice_angstrom": [[9.567, 5.524, 0.0], [-9.567, 5.524, 0.0], [0.0, 0.0, 48.446]], "sites_fractional": [["Ga", 0.0017, 0.4997, 0.5805], ["Ga", 0.1653, 0.8389, 0.5775], ["Ga", 0.9956, 0.9959, 0.5777], ["Ga", 0.1615, 0.3296, 0.5801], ["Ga", 0.334, 0.6681, 0.5798], ["Ga", 0.3351, 0.1695, 0.5791], ["Ga", 0.5019, 0.5035, 0.5786], ["Ga", 0.6606, 0.8287, 0.5788], ["Ga", 0.4959, 0.9989, 0.5806], ["Ga", 0.671, 0.3353, 0.5813], ["Ga", 0.8295, 0.663, 0.5771], ["Ga", 0.8309, 0.167, 0.5779], ["N", 0.1668, 0.6687, 0.5672], ["N", 0.3343, 0.0037, 0.5653], ["N", 0.1636, 0.1641, 0.5662], ["N", 0.3301, 0.4985, 0.5668], ["N", 0.4977, 0.8335, 0.5658], ["N", 0.5047, 0.3367, 0.5667], ["N", 0.6659, 0.6683, 0.5646], ["N", 0.8293, 0.9985, 0.5661], ["N", 0.6628, 0.1654, 0.5666], ["N", 0.8359, 0.499, 0.5658], ["N", 0.9948, 0.8318, 0.5642], ["N", 0.9983, 0.3323, 0.5655], ["Ga", 0.1665, 0.6664, 0.5263], ["Ga", 0.3342, 0.001, 0.5256], ["Ga", 0.1665, 0.1667, 0.5259], ["Ga", 0.3327, 0.4998, 0.5262], ["Ga", 0.4995, 0.8337, 0.5259], ["Ga", 0.5016, 0.334, 0.5262], ["Ga", 0.6667, 0.6672, 0.5251], ["Ga", 0.8325, 0.9997, 0.5256], ["Ga", 0.6653, 0.1666, 0.5262], ["Ga", 0.8338, 0.4992, 0.5259], ["Ga", 0.9992, 0.8331, 0.5248], ["Ga", 0.0001, 0.3335, 0.5257], ["N", 0.0, 0.5, 0.5123], ["N", 0.1667, 0.8333, 0.5123], ["N", 0.0, 0.0, 0.5123], ["N", 0.1667, 0.3333, 0.5123], ["N", 0.3333, 0.6667, 0.5123], ["N", 0.3333, 0.1667, 0.5123], ["N", 0.5, 0.5, 0.5123], ["N", 0.6667, 0.8333, 0.5123], ["N", 0.5, 0.0, 0.5123], ["N", 0.6667, 0.3333, 0.5123], ["N", 0.8333, 0.6667, 0.5123], ["N", 0.8333, 0.1667, 0.5123], ["Ga", 0.0, 0.5, 0.4719], ["Ga", 0.1667, 0.8333, 0.4719], ["Ga", 0.0, 0.0, 0.4719], ["Ga", 0.1667, 0.3333, 0.4719], ["Ga", 0.3333, 0.6667, 0.4719], ["Ga", 0.3333, 0.1667, 0.4719], ["Ga", 0.5, 0.5, 0.4719], ["Ga", 0.6667, 0.8333, 0.4719], ["Ga", 0.5, 0.0, 0.4719], ["Ga", 0.6667, 0.3333, 0.4719], ["Ga", 0.8333, 0.6667, 0.4719], ["Ga", 0.8333, 0.1667, 0.4719], ["N", 0.1667, 0.6667, 0.4587], ["N", 0.3333, 1.0, 0.4587], ["N", 0.1667, 0.1667, 0.4587], ["N", 0.3333, 0.5, 0.4587], ["N", 0.5, 0.8333, 0.4587], ["N", 0.5, 0.3333, 0.4587], ["N", 0.6667, 0.6667, 0.4587], ["N", 0.8333, 1.0, 0.4587], ["N", 0.6667, 0.1667, 0.4587], ["N", 0.8333, 0.5, 0.4587], ["N", 0.0, 0.8333, 0.4587], ["N", 1.0, 0.3333, 0.4587], ["Ga", 0.1667, 0.6667, 0.4183], ["Ga", 0.3333, 1.0, 0.4183], ["Ga", 0.1667, 0.1667, 0.4183], ["Ga", 0.3333, 0.5, 0.4183], ["Ga", 0.5, 0.8333, 0.4183], ["Ga", 0.5, 0.3333, 0.4183], ["Ga", 0.6667, 0.6667, 0.4183], ["Ga", 0.8333, 1.0, 0.4183], ["Ga", 0.6667, 0.1667, 0.4183], ["Ga", 0.8333, 0.5, 0.4183], ["Ga", 0.0, 0.8333, 0.4183], ["Ga", 1.0, 0.3333, 0.4183], ["N", 0.0, 0.5, 0.4051], ["N", 0.1667, 0.8333, 0.4051], ["N", 0.0, 0.0, 0.4051], ["N", 0.1667, 0.3333, 0.4051], ["N", 0.3333, 0.6667, 0.4051], ["N", 0.3333, 0.1667, 0.4051], ["N", 0.5, 0.5, 0.4051], ["N", 0.6667, 0.8333, 0.4051], ["N", 0.5, 0.0, 0.4051], ["N", 0.6667, 0.3333, 0.4051], ["N", 0.8333, 0.6667, 0.4051], ["N", 0.8333, 0.1667, 0.4051], ["Ga", 0.0, 0.5, 0.3647], ["Ga", 0.1667, 0.8333, 0.3647], ["Ga", 0.0, 0.0, 0.3647], ["Ga", 0.1667, 0.3333, 0.3647], ["Ga", 0.3333, 0.6667, 0.3647], ["Ga", 0.3333, 0.1667, 0.3647], ["Ga", 0.5, 0.5, 0.3647], ["Ga", 0.6667, 0.8333, 0.3647], ["Ga", 0.5, 0.0, 0.3647], ["Ga", 0.6667, 0.3333, 0.3647], ["Ga", 0.8333, 0.6667, 0.3647], ["Ga", 0.8333, 0.1667, 0.3647], ["N", 0.1667, 0.6667, 0.3515], ["N", 0.3333, 1.0, 0.3515], ["N", 0.1667, 0.1667, 0.3515], ["N", 0.3333, 0.5, 0.3515], ["N", 0.5, 0.8333, 0.3515], ["N", 0.5, 0.3333, 0.3515], ["N", 0.6667, 0.6667, 0.3515], ["N", 0.8333, 1.0, 0.3515], ["N", 0.6667, 0.1667, 0.3515], ["N", 0.8333, 0.5, 0.3515], ["N", 0.0, 0.8333, 0.3515], ["N", 1.0, 0.3333, 0.3515], ["H", 0.3333, 1.0, 0.3304], ["H", 0.1667, 0.1667, 0.3304], ["H", 0.3333, 0.5, 0.3304], ["H", 0.5, 0.8333, 0.3304], ["H", 0.6667, 0.6667, 0.3304], ["H", 0.6667, 0.1667, 0.3304], ["H", 0.8333, 0.5, 0.3304], ["H", 0.0, 0.8333, 0.3304], ["H", 1.0, 0.3333, 0.3304], ["Ga", 0.9959, 0.4926, 0.9978], ["Ga", 0.1673, 0.8326, 0.0027], ["Ga", 0.0077, 0.0042, 0.0004], ["Ga", 0.1702, 0.3314, 0.0005], ["Ga", 0.3316, 0.6633, 0.0023], ["Ga", 0.3428, 0.1695, 0.0002], ["Ga", 0.5028, 0.5036, 0.9993], ["Ga", 0.6703, 0.8322, 0.0057], ["Ga", 0.494, 0.9947, 0.9974], ["Ga", 0.67, 0.3454, 0.9991], ["Ga", 0.8359, 0.6723, 0.0], ["Ga", 0.8282, 0.1637, 0.9984], ["N", 0.1627, 0.6604, 0.0135], ["N", 0.3373, 0.0004, 0.0137], ["N", 0.1745, 0.168, 0.0136], ["N", 0.3349, 0.4998, 0.0141], ["N", 0.5021, 0.8344, 0.0129], ["N", 0.5036, 0.3393, 0.0136], ["N", 0.667, 0.6657, 0.0146], ["N", 0.8371, 0.0013, 0.0131], ["N", 0.6619, 0.1679, 0.0106], ["N", 0.8379, 0.5056, 0.013], ["N", 0.0031, 0.8373, 0.0142], ["N", 0.9985, 0.3262, 0.0124], ["Ga", 0.1647, 0.6647, 0.0537], ["Ga", 0.3344, 0.0008, 0.0537], ["Ga", 0.1683, 0.1672, 0.0536], ["Ga", 0.3337, 0.4993, 0.0539], ["Ga", 0.4993, 0.8341, 0.0541], ["Ga", 0.5006, 0.3344, 0.0535], ["Ga", 0.6664, 0.6647, 0.0545], ["Ga", 0.8356, 0.0019, 0.054], ["Ga", 0.6655, 0.1671, 0.0523], ["Ga", 0.8344, 0.5009, 0.0531], ["Ga", 1.0, 0.8338, 0.054], ["Ga", 0.0, 0.3328, 0.0529], ["N", 0.0, 0.5, 0.0668], ["N", 0.1667, 0.8333, 0.0668], ["N", 0.0, 0.0, 0.0668], ["N", 0.1667, 0.3333, 0.0668], ["N", 0.3333, 0.6667, 0.0668], ["N", 0.3333, 0.1667, 0.0668], ["N", 0.5, 0.5, 0.0668], ["N", 0.6667, 0.8333, 0.0668], ["N", 0.5, 0.0, 0.0668], ["N", 0.6667, 0.3333, 0.0668], ["N", 0.8333, 0.6667, 0.0668], ["N", 0.8333, 0.1667, 0.0668], ["Ga", 0.0, 0.5, 0.1072], ["Ga", 0.1667, 0.8333, 0.1072], ["Ga", 0.0, 0.0, 0.1072], ["Ga", 0.1667, 0.3333, 0.1072], ["Ga", 0.3333, 0.6667, 0.1072], ["Ga", 0.3333, 0.1667, 0.1072], ["Ga", 0.5, 0.5, 0.1072], ["Ga", 0.6667, 0.8333, 0.1072], ["Ga", 0.5, 0.0, 0.1072], ["Ga", 0.6667, 0.3333, 0.1072], ["Ga", 0.8333, 0.6667, 0.1072], ["Ga", 0.8333, 0.1667, 0.1072], ["N", 0.1667, 0.6667, 0.1204], ["N", 0.3333, 1.0, 0.1204], ["N", 0.1667, 0.1667, 0.1204], ["N", 0.3333, 0.5, 0.1204], ["N", 0.5, 0.8333, 0.1204], ["N", 0.5, 0.3333, 0.1204], ["N", 0.6667, 0.6667, 0.1204], ["N", 0.8333, 1.0, 0.1204], ["N", 0.6667, 0.1667, 0.1204], ["N", 0.8333, 0.5, 0.1204], ["N", 0.0, 0.8333, 0.1204], ["N", 1.0, 0.3333, 0.1204], ["Ga", 0.1667, 0.6667, 0.1608], ["Ga", 0.3333, 1.0, 0.1608], ["Ga", 0.1667, 0.1667, 0.1608], ["Ga", 0.3333, 0.5, 0.1608], ["Ga", 0.5, 0.8333, 0.1608], ["Ga", 0.5, 0.3333, 0.1608], ["Ga", 0.6667, 0.6667, 0.1608], ["Ga", 0.8333, 1.0, 0.1608], ["Ga", 0.6667, 0.1667, 0.1608], ["Ga", 0.8333, 0.5, 0.1608], ["Ga", 0.0, 0.8333, 0.1608], ["Ga", 1.0, 0.3333, 0.1608], ["N", 0.0, 0.5, 0.174], ["N", 0.1667, 0.8333, 0.174], ["N", 0.0, 0.0, 0.174], ["N", 0.1667, 0.3333, 0.174], ["N", 0.3333, 0.6667, 0.174], ["N", 0.3333, 0.1667, 0.174], ["N", 0.5, 0.5, 0.174], ["N", 0.6667, 0.8333, 0.174], ["N", 0.5, 0.0, 0.174], ["N", 0.6667, 0.3333, 0.174], ["N", 0.8333, 0.6667, 0.174], ["N", 0.8333, 0.1667, 0.174], ["Ga", 0.0, 0.5, 0.2144], ["Ga", 0.1667, 0.8333, 0.2144], ["Ga", 0.0, 0.0, 0.2144], ["Ga", 0.1667, 0.3333, 0.2144], ["Ga", 0.3333, 0.6667, 0.2144], ["Ga", 0.3333, 0.1667, 0.2144], ["Ga", 0.5, 0.5, 0.2144], ["Ga", 0.6667, 0.8333, 0.2144], ["Ga", 0.5, 0.0, 0.2144], ["Ga", 0.6667, 0.3333, 0.2144], ["Ga", 0.8333, 0.6667, 0.2144], ["Ga", 0.8333, 0.1667, 0.2144], ["N", 0.1667, 0.6667, 0.2277], ["N", 0.3333, 1.0, 0.2277], ["N", 0.1667, 0.1667, 0.2277], ["N", 0.3333, 0.5, 0.2277], ["N", 0.5, 0.8333, 0.2277], ["N", 0.5, 0.3333, 0.2277], ["N", 0.6667, 0.6667, 0.2277], ["N", 0.8333, 1.0, 0.2277], ["N", 0.6667, 0.1667, 0.2277], ["N", 0.8333, 0.5, 0.2277], ["N", 0.0, 0.8333, 0.2277], ["N", 1.0, 0.3333, 0.2277], ["H", 0.3333, 1.0, 0.2487], ["H", 0.1667, 0.1667, 0.2487], ["H", 0.3333, 0.5, 0.2487], ["H", 0.5, 0.8333, 0.2487], ["H", 0.6667, 0.6667, 0.2487], ["H", 0.6667, 0.1667, 0.2487], ["H", 0.8333, 0.5, 0.2487], ["H", 0.0, 0.8333, 0.2487], ["H", 1.0, 0.3333, 0.2487], ["O", 0.3858, 0.5865, 0.7073], ["O", 0.9907, 0.7742, 0.6617], ["O", 0.6087, 0.3837, 0.7249], ["O", 0.4623, 0.9427, 0.9584], ["O", 0.6309, 0.9645, 0.827], ["Zn", 0.0161, 0.8456, 0.9492], ["Zn", 0.1877, 0.494, 0.6394], ["O", 0.2788, 0.4951, 0.9175], ["O", 0.6437, 0.943, 0.9154], ["O", 0.6368, 0.14, 0.699], ["O", 0.5554, 0.3856, 0.6657], ["Zn", 0.2183, 0.1864, 0.9444], ["Zn", 0.2196, 0.3856, 0.7832], ["O", 0.8508, 0.5461, 0.9216], ["O", 0.9088, 0.8855, 0.7089], ["Zn", 0.3043, 0.6967, 0.7568], ["O", 0.1017, 0.578, 0.6748], ["Al", 0.2137, 0.1077, 0.7748], ["Zn", 0.6688, 0.1387, 0.834], ["Zn", 0.068, 0.9536, 0.687], ["O", 0.2112, 0.3449, 0.9631], ["O", 0.9923, 0.561, 0.8099], ["O", 0.1429, 0.876, 0.613], ["O", 0.8597, 0.32, 0.6674], ["O", 0.0693, 0.3549, 0.7092], ["Al", 0.8188, 0.3853, 0.9367], ["Zn", 0.7141, 0.6023, 0.936], ["Al", 0.0352, 0.9541, 0.8252], ["Zn", 0.6282, 0.36, 0.8543], ["Zn", 0.9035, 0.0671, 0.9413], ["O", 0.2043, 0.0467, 0.8091], ["O", 0.1484, 0.3153, 0.6179], ["Al", 0.9488, 0.853, 0.7411], ["Al", 0.6706, 0.6561, 0.8699], ["O", 0.6754, 0.6943, 0.9064], ["O", 0.1677, 0.6819, 0.9219], ["Zn", 0.9266, 0.6318, 0.8392], ["O", 0.4566, 0.1759, 0.8662], ["O", 0.405, 0.7499, 0.7919], ["Zn", 0.4806, 0.4947, 0.6877], ["Zn", 0.6192, 0.2902, 0.6876], ["Al", 0.2479, 0.4317, 0.7203], ["O", 0.6557, 0.8358, 0.6175], ["O", 0.3902, 0.0841, 0.729], ["O", 0.5185, 0.1239, 0.8061], ["O", 0.1278, 0.8263, 0.7073], ["O", 0.2105, 0.4907, 0.7529], ["O", 0.8333, 0.7297, 0.965], ["Zn", 0.9198, 0.0955, 0.7818], ["O", 0.8251, 0.0051, 0.6643], ["Al", 0.7373, 0.8929, 0.8303], ["O", 0.9172, 0.3447, 0.9111], ["Al", 0.458, 0.7636, 0.7001], ["Al", 0.2486, 0.9052, 0.7335], ["Zn", 0.7662, 0.1147, 0.6809], ["O", 0.1261, 0.9696, 0.7511], ["O", 0.9566, 0.9727, 0.6177], ["Al", 0.0144, 0.6666, 0.9047], ["O", 0.4757, 0.3374, 0.9132], ["O", 0.6406, 0.659, 0.664], ["Al", 0.3453, 0.5123, 0.9504], ["O", 0.0778, 0.9636, 0.8593], ["Zn", 0.5416, 0.0303, 0.7301], ["Al", 0.42, 0.4302, 0.8353], ["Zn", 0.7528, 0.8232, 0.6851], ["O", 0.7438, 0.559, 0.859], ["O", 0.0364, 0.0322, 0.9623], ["Zn", 0.3633, 0.1076, 0.8318], ["Al", 0.6257, 0.0458, 0.9391], ["Al", 0.8059, 0.9912, 0.629], ["O", 0.3569, 0.4916, 0.6546], ["Zn", 0.1368, 0.1615, 0.6358], ["O", 0.8441, 0.9095, 0.7613], ["O", 0.8948, 0.4504, 0.7243], ["O", 0.7761, 0.0967, 0.9622], ["Al", 0.3604, 0.2294, 0.8868], ["Al", 0.124, 0.7465, 0.6758], ["Zn", 0.0974, 0.4768, 0.9256], ["Al", 0.7355, 0.8755, 0.8997], ["O", 0.6304, 0.9849, 0.7598], ["O", 0.1741, 0.832, 0.9652], ["Al", 0.0561, 0.98, 0.8933], ["O", 0.3108, 0.3193, 0.8627], ["O", 0.2105, 0.7999, 0.7637], ["Zn", 0.5171, 0.9481, 0.7927], ["Al", 0.544, 0.2838, 0.7908], ["Zn", 0.2971, 0.0188, 0.6384], ["Al", 0.9796, 0.4328, 0.6932], ["O", 0.4637, 0.9808, 0.6178], ["O", 0.497, 0.573, 0.8591], ["O", 0.6539, 0.7274, 0.8144], ["O", 0.1224, 0.1968, 0.7757], ["Al", 0.7709, 0.4802, 0.7432], ["Zn", 0.7786, 0.7247, 0.7853], ["Al", 0.511, 0.6598, 0.6403], ["Zn", 0.9912, 0.3646, 0.7463], ["O", 0.376, 0.8305, 0.7224], ["Zn", 0.9016, 0.4037, 0.8747], ["O", 0.2092, 0.1238, 0.9072], ["Zn", 0.36, 0.4865, 0.8861], ["O", 0.3781, 0.1836, 0.9626], ["O", 0.194, 0.0857, 0.663], ["Al", 0.4295, 0.2617, 0.7327], ["O", 0.8245, 0.1566, 0.6172], ["O", 0.5065, 0.5395, 0.9621], ["O", 0.0299, 0.8294, 0.9106], ["O", 0.5312, 0.5348, 0.6158], ["O", 0.9085, 0.0053, 0.8186], ["O", 0.8384, 0.6716, 0.6148], ["O", 0.7101, 0.39, 0.7763], ["O", 0.8607, 0.6679, 0.7531], ["Zn", 0.8638, 0.3829, 0.7986], ["Al", 0.4979, 0.6628, 0.7941], ["Zn", 0.6936, 0.5342, 0.6395], ["O", 0.4848, 0.7857, 0.6635], ["O", 0.9515, 0.7822, 0.8111], ["O", 0.9126, 0.266, 0.7792], ["O", 0.3311, 0.3307, 0.7187], ["O", 0.3725, 0.4922, 0.8068], ["O", 0.3519, 0.6771, 0.6186], ["O", 0.5135, 0.3545, 0.8214], ["Al", 0.8514, 0.3274, 0.6311], ["O", 0.9587, 0.4363, 0.9619], ["Al", 0.5279, 0.2764, 0.9411], ["O", 0.7788, 0.3201, 0.8443], ["Zn", 0.404, 0.3568, 0.6378], ["O", 0.3964, 0.2412, 0.7696], ["Zn", 0.0573, 0.7172, 0.7864], ["Al", 0.9811, 0.8203, 0.6285], ["O", 0.5851, 0.6863, 0.7626], ["O", 0.3179, 0.652, 0.9639], ["Al", 0.2837, 0.782, 0.9482], ["O", 0.9137, 0.996, 0.9071], ["O", 0.6327, 0.8496, 0.7125], ["O", 0.6752, 0.3965, 0.9621], ["O", 0.7415, 0.8404, 0.8644], ["Al", 0.3991, 0.8341, 0.639], ["O", 0.7159, 0.3537, 0.6185], ["O", 0.01, 0.4677, 0.618], ["O", 0.2821, 0.857, 0.6589], ["O", 0.6418, 0.2093, 0.9314], ["O", 0.3369, 0.1879, 0.6167], ["Al", 0.6697, 0.8562, 0.7479], ["O", 0.0136, 0.6021, 0.8722]]}, "definitions": "The barrier for holes is the channel's valence edge less the insulator's, and that for electrons is the insulator's conduction edge less the channel's. By our own rule, the glass's valence edge passes over one filled level for every 20 anions, which in oxides usually puts it 0.2 to 0.7 eV under the highest, and with nitrogen can put it further. Its conduction edge passes over up to as many empty levels that are spread over fewer than ten atoms.", "run_times": ["r²SCAN and HSE06 on the channel's crystal (4 atoms): 11 s on 16 vCPUs (Intel Xeon).", "melt, quench and vibrations of the glass with PET-MAD, 6 runs (135 atoms): 1,698 to 4,208 s each on 4 vCPUs (AMD EPYC, Intel Xeon).", "r²SCAN relaxation of the glass in the DFT code, 6 runs (135 atoms): 118 to 865 s each on 16 vCPUs (AMD EPYC, Intel Xeon).", "levels of the glass in the DFT code, once with HSE06 and twice with dielectric-dependent PBE0, 6 runs (135 atoms): 339 to 530 s each on 16 vCPUs (AMD EPYC).", "melt and quench of the insulator on the channel with PET-MAD, 10 runs (312 atoms): 685 to 1,460 s each on 16 vCPUs (AMD EPYC, Intel Xeon).", "r²SCAN relaxation of the stack in the DFT code, 10 runs (402 atoms): 312 to 568 s each on 16 vCPUs (AMD EPYC, Intel Xeon)."]}